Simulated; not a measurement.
{"material": "amorphous Al₁O₁.₂₉N₀.₁₄ on GaN", "family": "amorphous insulators on GaN and silicon carbide", "design": {"channel": "GaN", "host": "Al", "guest": null, "share": 0.4, "nitrogen": 0.1}, "what": "one periodic stack of amorphous Al₁O₁.₂₉N₀.₁₄ and GaN(0001), with two interfaces", "formula": "Al55Ga120H18N129O78", "method": "Quenched from the melt with the learned potential PET-MAD, and partly relaxed in r²SCAN with the channel's inner planes held. The barriers use this stack's line-up, HSE06 edges for the channel, and dielectric-dependent PBE0 edges for the vibrating glass. The channel is two mirrored halves, whose backs are capped with hydrogen and face each other across a gap.", "check_against_measurements": {"summary": "Barriers for holes were compared with 18 photoemission values from three groups, mostly of simple oxides on GaN. A change of insulator within one group's values was 0.63 eV off, against 1.03 eV for predicting no change, but among the metal oxides alone it was hardly better than predicting no change. Barriers for electrons failed the same check (1.6 eV off, no better than no change), and oxynitrides, the interface's own dipole and the other properties are unchecked.", "properties": {"barrier for holes": {"bar": "missed, with an error in a change of 0.63 eV, where 0.5 was allowed and predicting no change gives 1.03", "least_change_taken_as_resolved": "0.65 eV"}}, "failed": {"barrier for electrons": "an error in a change of 1.63 eV, against a bar of 0.50 and 1.60 for predicting no change"}}, "known_limit": "Against 12 measured cases on GaN and SiC, ten of this method's conduction edges were within about 0.8 eV, as often high as low. MgO's was about 3 eV too low, and that of an oxide of Al and Ti 1.5 eV too high. So a change in the barrier for electrons between insulators was no better than predicting none.", "caveats": ["By our own rule, a cell is partly crystallised if its cations' strongest Bragg peak is over half a perfect crystal's. Glassy ones have 0.15 to 0.4 of it, and some lie between.", "The hybrid's gaps of these glasses can miss those of real films by about 2 eV either way. Silica's is 9.9 eV against a measured 8.9 (Afanas'ev and Stesmans, 2000), and MgO's barriers on GaN are 2.3 eV for holes and 0.1 for electrons, against a measured 1.2 and 2.8 (Supardan and colleagues, 2019)."], "against_photoemission": "This very pair wasn't compared. In the check's Al₂O₃ on GaN, the insulator's conduction edge over the channel's valence edge is 0.13 eV above the median of 3 series of measurements (whose values span 0.8 eV), and the barrier for holes is within 0.1 eV of the median of 2 series of measurements (whose values span 0.8 eV). Nitrogen moves the valence edge, and this design may miss by another amount.", "quench_ps": 13.8, "partly_crystallised": false, "strongest_bragg_peak_of_the_cations": 0.191, "barriers_ev": {"electrons": 2.197, "holes": 1.131}, "r2scan_gap_at_one_k_point_ev": 1.237, "largest_force_left_ev_angstrom": 0.042, "structure_from_learned_potential": {"lattice_angstrom": [[9.567, 5.524, 0.0], [-9.567, 5.524, 0.0], [0.0, 0.0, 45.703]], "sites_fractional": [["Ga", 0.9891, 0.4948, 0.6149], ["Ga", 0.1596, 0.8327, 0.6145], ["Ga", 0.9975, 0.0041, 0.6153], ["Ga", 0.1637, 0.3345, 0.6118], ["Ga", 0.3304, 0.6665, 0.6113], ["Ga", 0.3306, 0.169, 0.6135], ["Ga", 0.4942, 0.4975, 0.6134], ["Ga", 0.6673, 0.8318, 0.6153], ["Ga", 0.4955, 0.9974, 0.6152], ["Ga", 0.6591, 0.3315, 0.6114], ["Ga", 0.8315, 0.6649, 0.6123], ["Ga", 0.8294, 0.168, 0.6155], ["N", 0.159, 0.6638, 0.6007], ["N", 0.3279, 0.9996, 0.6006], ["N", 0.1648, 0.168, 0.5989], ["N", 0.3311, 0.5011, 0.5987], ["N", 0.5011, 0.8319, 0.6], ["N", 0.494, 0.3335, 0.5984], ["N", 0.6625, 0.6644, 0.6005], ["N", 0.8278, 0.0009, 0.6004], ["N", 0.6621, 0.1645, 0.6007], ["N", 0.8283, 0.4981, 0.5985], ["N", 0.9965, 0.8357, 0.6003], ["N", 0.9952, 0.3322, 0.6003], ["Ga", 0.1649, 0.666, 0.5574], ["Ga", 0.3327, 0.0001, 0.5576], ["Ga", 0.1664, 0.1662, 0.5569], ["Ga", 0.3333, 0.4999, 0.5563], ["Ga", 0.5014, 0.8338, 0.5573], ["Ga", 0.4989, 0.3333, 0.5564], ["Ga", 0.6659, 0.6666, 0.5573], ["Ga", 0.8328, 0.0004, 0.5578], ["Ga", 0.6663, 0.1657, 0.5575], ["Ga", 0.8331, 0.4998, 0.5565], ["Ga", 0.0002, 0.8345, 0.5573], ["Ga", 0.9988, 0.333, 0.5573], ["N", 0.0, 0.5, 0.5431], ["N", 0.1667, 0.8333, 0.5431], ["N", 0.0, 0.0, 0.5431], ["N", 0.1667, 0.3333, 0.5431], ["N", 0.3333, 0.6667, 0.5431], ["N", 0.3333, 0.1667, 0.5431], ["N", 0.5, 0.5, 0.5431], ["N", 0.6667, 0.8333, 0.5431], ["N", 0.5, 0.0, 0.5431], ["N", 0.6667, 0.3333, 0.5431], ["N", 0.8333, 0.6667, 0.5431], ["N", 0.8333, 0.1667, 0.5431], ["Ga", 0.0, 0.5, 0.5003], ["Ga", 0.1667, 0.8333, 0.5003], ["Ga", 0.0, 0.0, 0.5003], ["Ga", 0.1667, 0.3333, 0.5003], ["Ga", 0.3333, 0.6667, 0.5003], ["Ga", 0.3333, 0.1667, 0.5003], ["Ga", 0.5, 0.5, 0.5003], ["Ga", 0.6667, 0.8333, 0.5003], ["Ga", 0.5, 0.0, 0.5003], ["Ga", 0.6667, 0.3333, 0.5003], ["Ga", 0.8333, 0.6667, 0.5003], ["Ga", 0.8333, 0.1667, 0.5003], ["N", 0.1667, 0.6667, 0.4863], ["N", 0.3333, 1.0, 0.4863], ["N", 0.1667, 0.1667, 0.4863], ["N", 0.3333, 0.5, 0.4863], ["N", 0.5, 0.8333, 0.4863], ["N", 0.5, 0.3333, 0.4863], ["N", 0.6667, 0.6667, 0.4863], ["N", 0.8333, 1.0, 0.4863], ["N", 0.6667, 0.1667, 0.4863], ["N", 0.8333, 0.5, 0.4863], ["N", 0.0, 0.8333, 0.4863], ["N", 1.0, 0.3333, 0.4863], ["Ga", 0.1667, 0.6667, 0.4434], ["Ga", 0.3333, 1.0, 0.4434], ["Ga", 0.1667, 0.1667, 0.4434], ["Ga", 0.3333, 0.5, 0.4434], ["Ga", 0.5, 0.8333, 0.4434], ["Ga", 0.5, 0.3333, 0.4434], ["Ga", 0.6667, 0.6667, 0.4434], ["Ga", 0.8333, 1.0, 0.4434], ["Ga", 0.6667, 0.1667, 0.4434], ["Ga", 0.8333, 0.5, 0.4434], ["Ga", 0.0, 0.8333, 0.4434], ["Ga", 1.0, 0.3333, 0.4434], ["N", 0.0, 0.5, 0.4294], ["N", 0.1667, 0.8333, 0.4294], ["N", 0.0, 0.0, 0.4294], ["N", 0.1667, 0.3333, 0.4294], ["N", 0.3333, 0.6667, 0.4294], ["N", 0.3333, 0.1667, 0.4294], ["N", 0.5, 0.5, 0.4294], ["N", 0.6667, 0.8333, 0.4294], ["N", 0.5, 0.0, 0.4294], ["N", 0.6667, 0.3333, 0.4294], ["N", 0.8333, 0.6667, 0.4294], ["N", 0.8333, 0.1667, 0.4294], ["Ga", 0.0, 0.5, 0.3866], ["Ga", 0.1667, 0.8333, 0.3866], ["Ga", 0.0, 0.0, 0.3866], ["Ga", 0.1667, 0.3333, 0.3866], ["Ga", 0.3333, 0.6667, 0.3866], ["Ga", 0.3333, 0.1667, 0.3866], ["Ga", 0.5, 0.5, 0.3866], ["Ga", 0.6667, 0.8333, 0.3866], ["Ga", 0.5, 0.0, 0.3866], ["Ga", 0.6667, 0.3333, 0.3866], ["Ga", 0.8333, 0.6667, 0.3866], ["Ga", 0.8333, 0.1667, 0.3866], ["N", 0.1667, 0.6667, 0.3726], ["N", 0.3333, 1.0, 0.3726], ["N", 0.1667, 0.1667, 0.3726], ["N", 0.3333, 0.5, 0.3726], ["N", 0.5, 0.8333, 0.3726], ["N", 0.5, 0.3333, 0.3726], ["N", 0.6667, 0.6667, 0.3726], ["N", 0.8333, 1.0, 0.3726], ["N", 0.6667, 0.1667, 0.3726], ["N", 0.8333, 0.5, 0.3726], ["N", 0.0, 0.8333, 0.3726], ["N", 1.0, 0.3333, 0.3726], ["H", 0.3333, 1.0, 0.3503], ["H", 0.1667, 0.1667, 0.3503], ["H", 0.3333, 0.5, 0.3503], ["H", 0.5, 0.8333, 0.3503], ["H", 0.6667, 0.6667, 0.3503], ["H", 0.6667, 0.1667, 0.3503], ["H", 0.8333, 0.5, 0.3503], ["H", 0.0, 0.8333, 0.3503], ["H", 1.0, 0.3333, 0.3503], ["Ga", 0.0103, 0.5042, 0.0024], ["Ga", 0.1781, 0.8385, 0.9991], ["Ga", 0.0136, 0.0083, 0.0021], ["Ga", 0.1756, 0.3346, 0.9975], ["Ga", 0.3475, 0.6687, 0.9975], ["Ga", 0.3528, 0.1674, 0.9975], ["Ga", 0.5053, 0.5003, 0.0024], ["Ga", 0.684, 0.8432, 0.9996], ["Ga", 0.5087, 0.9987, 0.0025], ["Ga", 0.6762, 0.3394, 0.0008], ["Ga", 0.8446, 0.672, 0.0031], ["Ga", 0.842, 0.1717, 0.0025], ["N", 0.1799, 0.6716, 0.0124], ["N", 0.3426, 0.0015, 0.0143], ["N", 0.1852, 0.1739, 0.0124], ["N", 0.3364, 0.5004, 0.0139], ["N", 0.5114, 0.8317, 0.0141], ["N", 0.5086, 0.3343, 0.0148], ["N", 0.675, 0.6713, 0.0132], ["N", 0.8469, 0.0079, 0.0155], ["N", 0.6739, 0.1716, 0.0144], ["N", 0.8432, 0.504, 0.0154], ["N", 0.011, 0.8397, 0.015], ["N", 0.0116, 0.337, 0.0142], ["Ga", 0.1696, 0.6684, 0.0562], ["Ga", 0.3339, 0.0007, 0.0568], ["Ga", 0.1705, 0.169, 0.0561], ["Ga", 0.3325, 0.5, 0.0565], ["Ga", 0.5009, 0.8319, 0.0568], ["Ga", 0.5003, 0.3324, 0.0571], ["Ga", 0.6673, 0.6677, 0.0569], ["Ga", 0.8347, 0.0005, 0.0576], ["Ga", 0.6673, 0.1676, 0.0573], ["Ga", 0.8339, 0.4998, 0.0577], ["Ga", 0.0021, 0.8347, 0.0574], ["Ga", 0.0023, 0.3338, 0.0571], ["N", 0.0, 0.5, 0.0708], ["N", 0.1667, 0.8333, 0.0708], ["N", 0.0, 0.0, 0.0708], ["N", 0.1667, 0.3333, 0.0708], ["N", 0.3333, 0.6667, 0.0708], ["N", 0.3333, 0.1667, 0.0708], ["N", 0.5, 0.5, 0.0708], ["N", 0.6667, 0.8333, 0.0708], ["N", 0.5, 0.0, 0.0708], ["N", 0.6667, 0.3333, 0.0708], ["N", 0.8333, 0.6667, 0.0708], ["N", 0.8333, 0.1667, 0.0708], ["Ga", 0.0, 0.5, 0.1137], ["Ga", 0.1667, 0.8333, 0.1137], ["Ga", 0.0, 0.0, 0.1137], ["Ga", 0.1667, 0.3333, 0.1137], ["Ga", 0.3333, 0.6667, 0.1137], ["Ga", 0.3333, 0.1667, 0.1137], ["Ga", 0.5, 0.5, 0.1137], ["Ga", 0.6667, 0.8333, 0.1137], ["Ga", 0.5, 0.0, 0.1137], ["Ga", 0.6667, 0.3333, 0.1137], ["Ga", 0.8333, 0.6667, 0.1137], ["Ga", 0.8333, 0.1667, 0.1137], ["N", 0.1667, 0.6667, 0.1277], ["N", 0.3333, 1.0, 0.1277], ["N", 0.1667, 0.1667, 0.1277], ["N", 0.3333, 0.5, 0.1277], ["N", 0.5, 0.8333, 0.1277], ["N", 0.5, 0.3333, 0.1277], ["N", 0.6667, 0.6667, 0.1277], ["N", 0.8333, 1.0, 0.1277], ["N", 0.6667, 0.1667, 0.1277], ["N", 0.8333, 0.5, 0.1277], ["N", 0.0, 0.8333, 0.1277], ["N", 1.0, 0.3333, 0.1277], ["Ga", 0.1667, 0.6667, 0.1705], ["Ga", 0.3333, 1.0, 0.1705], ["Ga", 0.1667, 0.1667, 0.1705], ["Ga", 0.3333, 0.5, 0.1705], ["Ga", 0.5, 0.8333, 0.1705], ["Ga", 0.5, 0.3333, 0.1705], ["Ga", 0.6667, 0.6667, 0.1705], ["Ga", 0.8333, 1.0, 0.1705], ["Ga", 0.6667, 0.1667, 0.1705], ["Ga", 0.8333, 0.5, 0.1705], ["Ga", 0.0, 0.8333, 0.1705], ["Ga", 1.0, 0.3333, 0.1705], ["N", 0.0, 0.5, 0.1845], ["N", 0.1667, 0.8333, 0.1845], ["N", 0.0, 0.0, 0.1845], ["N", 0.1667, 0.3333, 0.1845], ["N", 0.3333, 0.6667, 0.1845], ["N", 0.3333, 0.1667, 0.1845], ["N", 0.5, 0.5, 0.1845], ["N", 0.6667, 0.8333, 0.1845], ["N", 0.5, 0.0, 0.1845], ["N", 0.6667, 0.3333, 0.1845], ["N", 0.8333, 0.6667, 0.1845], ["N", 0.8333, 0.1667, 0.1845], ["Ga", 0.0, 0.5, 0.2273], ["Ga", 0.1667, 0.8333, 0.2273], ["Ga", 0.0, 0.0, 0.2273], ["Ga", 0.1667, 0.3333, 0.2273], ["Ga", 0.3333, 0.6667, 0.2273], ["Ga", 0.3333, 0.1667, 0.2273], ["Ga", 0.5, 0.5, 0.2273], ["Ga", 0.6667, 0.8333, 0.2273], ["Ga", 0.5, 0.0, 0.2273], ["Ga", 0.6667, 0.3333, 0.2273], ["Ga", 0.8333, 0.6667, 0.2273], ["Ga", 0.8333, 0.1667, 0.2273], ["N", 0.1667, 0.6667, 0.2413], ["N", 0.3333, 1.0, 0.2413], ["N", 0.1667, 0.1667, 0.2413], ["N", 0.3333, 0.5, 0.2413], ["N", 0.5, 0.8333, 0.2413], ["N", 0.5, 0.3333, 0.2413], ["N", 0.6667, 0.6667, 0.2413], ["N", 0.8333, 1.0, 0.2413], ["N", 0.6667, 0.1667, 0.2413], ["N", 0.8333, 0.5, 0.2413], ["N", 0.0, 0.8333, 0.2413], ["N", 1.0, 0.3333, 0.2413], ["H", 0.3333, 1.0, 0.2636], ["H", 0.1667, 0.1667, 0.2636], ["H", 0.3333, 0.5, 0.2636], ["H", 0.5, 0.8333, 0.2636], ["H", 0.6667, 0.6667, 0.2636], ["H", 0.6667, 0.1667, 0.2636], ["H", 0.8333, 0.5, 0.2636], ["H", 0.0, 0.8333, 0.2636], ["H", 1.0, 0.3333, 0.2636], ["O", 0.1711, 0.9661, 0.7089], ["Al", 0.201, 0.7807, 0.7381], ["Al", 0.0903, 0.1511, 0.9352], ["Al", 0.5617, 0.7276, 0.7906], ["N", 0.6993, 0.5977, 0.8616], ["O", 0.9663, 0.5286, 0.8537], ["O", 0.1515, 0.0276, 0.8015], ["O", 0.7175, 0.8675, 0.8498], ["Al", 0.2532, 0.988, 0.7744], ["Al", 0.1686, 0.1928, 0.6662], ["O", 0.9225, 0.4512, 0.6532], ["O", 0.6887, 0.3919, 0.9611], ["N", 0.6487, 0.274, 0.7649], ["O", 0.3215, 0.5122, 0.7067], ["Al", 0.0253, 0.5245, 0.8896], ["Al", 0.4701, 0.9483, 0.7219], ["O", 0.2492, 0.1032, 0.8535], ["O", 0.8393, 0.0001, 0.7081], ["N", 0.1542, 0.3288, 0.9535], ["Al", 0.79, 0.6227, 0.7876], ["O", 0.9443, 0.099, 0.7968], ["O", 0.4321, 0.5931, 0.9087], ["O", 0.2159, 0.8167, 0.8329], ["O", 0.4726, 0.2371, 0.7046], ["Al", 0.8194, 0.3629, 0.7816], ["O", 0.9154, 0.5698, 0.9109], ["Al", 0.8536, 0.5239, 0.9476], ["N", 0.6385, 0.8872, 0.9113], ["O", 0.035, 0.0098, 0.961], ["Al", 0.4601, 0.7564, 0.9254], ["O", 0.4822, 0.8121, 0.8062], ["N", 0.4184, 0.3726, 0.8599], ["Al", 0.5751, 0.457, 0.8337], ["O", 0.7366, 0.9019, 0.961], ["Al", 0.8879, 0.9337, 0.7827], ["O", 0.7146, 0.8494, 0.7683], ["Al", 0.8077, 0.3955, 0.8363], ["N", 0.7956, 0.3897, 0.7041], ["O", 0.5079, 0.4319, 0.7426], ["O", 0.4719, 0.4609, 0.9635], ["O", 0.8418, 0.1846, 0.9616], ["Al", 0.8022, 0.7744, 0.8432], ["O", 0.2346, 0.6409, 0.7487], ["O", 0.9787, 0.4791, 0.9613], ["O", 0.173, 0.8717, 0.8913], ["O", 0.6328, 0.3428, 0.6509], ["Al", 0.8401, 0.0153, 0.6691], ["Al", 0.1282, 0.1651, 0.7766], ["O", 0.6219, 0.3167, 0.8279], ["O", 0.6589, 0.5184, 0.6894], ["O", 0.3716, 0.6452, 0.9573], ["Al", 0.334, 0.2111, 0.8869], ["O", 0.4635, 0.9558, 0.6531], ["O", 0.3778, 0.3433, 0.9171], ["O", 0.423, 0.3111, 0.8014], ["O", 0.6672, 0.7154, 0.7138], ["Al", 0.7829, 0.4774, 0.6696], ["Al", 0.2938, 0.2558, 0.8308], ["Al", 0.6267, 0.19, 0.8886], ["O", 0.127, 0.8102, 0.7695], ["O", 0.8228, 0.1618, 0.6575], ["O", 0.3231, 0.6568, 0.653], ["O", 0.4681, 0.4882, 0.6549], ["Al", 0.1366, 0.4946, 0.7716], ["Al", 0.9123, 0.5287, 0.73], ["O", 0.1984, 0.641, 0.8761], ["Al", 0.6328, 0.2503, 0.7241], ["Al", 0.1333, 0.6263, 0.8362], ["Al", 0.4965, 0.3433, 0.6718], ["Al", 0.7636, 0.5215, 0.888], ["Al", 0.7519, 0.7178, 0.6782], ["O", 0.832, 0.6471, 0.6526], ["O", 0.015, 0.2382, 0.8576], ["O", 0.0487, 0.6784, 0.7134], ["Al", 0.3205, 0.8096, 0.6661], ["O", 0.9208, 0.0946, 0.9162], ["O", 0.6376, 0.146, 0.9248], ["O", 0.8038, 0.5947, 0.7488], ["O", 0.3587, 0.9621, 0.7467], ["O", 0.4072, 0.0426, 0.8032], ["O", 0.1521, 0.3445, 0.7581], ["Al", 0.803, 0.9045, 0.9245], ["O", 0.5202, 0.9768, 0.9631], ["O", 0.9265, 0.8497, 0.9159], ["O", 0.8843, 0.6845, 0.9628], ["N", 0.6096, 0.5832, 0.8017], ["O", 0.9855, 0.8789, 0.8548], ["O", 0.1776, 0.2831, 0.8104], ["Al", 0.989, 0.3361, 0.946], ["Al", 0.8917, 0.3193, 0.6811], ["Al", 0.2974, 0.8287, 0.8825], ["O", 0.1597, 0.8058, 0.6557], ["O", 0.4499, 0.1469, 0.8982], ["O", 0.7417, 0.3586, 0.8759], ["Al", 0.3271, 0.5112, 0.6678], ["O", 0.3832, 0.863, 0.917], ["O", 0.8393, 0.5111, 0.8043], ["Al", 0.5212, 0.3544, 0.9422], ["O", 0.419, 0.1719, 0.9577], ["Al", 0.4064, 0.8988, 0.8211], ["O", 0.3174, 0.8144, 0.7035], ["O", 0.2766, 0.1505, 0.7579], ["Al", 0.1609, 0.3443, 0.7191], ["O", 0.4278, 0.5935, 0.7678], ["O", 0.3318, 0.2074, 0.6538], ["O", 0.9794, 0.3607, 0.9074], ["O", 0.0013, 0.0064, 0.7526], ["O", 0.8669, 0.2973, 0.8139], ["O", 0.1774, 0.861, 0.9595], ["O", 0.6228, 0.0938, 0.7144], ["N", 0.1711, 0.1947, 0.706], ["Al", 0.3456, 0.4714, 0.94], ["Al", 0.4664, 0.4574, 0.7767], ["Al", 0.0654, 0.9387, 0.889], ["O", 0.1873, 0.3555, 0.6526], ["Al", 0.3844, 0.6458, 0.7344], ["O", 0.9217, 0.8253, 0.6946], ["Al", 0.0146, 0.0012, 0.7136], ["O", 0.0297, 0.3523, 0.7019], ["O", 0.7139, 0.8373, 0.6563], ["O", 0.1483, 0.5296, 0.8089], ["Al", 0.6987, 0.8731, 0.7298], ["Al", 0.5076, 0.5018, 0.8895], ["O", 0.8694, 0.7918, 0.8051], ["N", 0.007, 0.0462, 0.6547], ["Al", 0.6847, 0.0344, 0.9439], ["O", 0.9652, 0.4547, 0.7588], ["Al", 0.2987, 0.1437, 0.7196], ["Al", 0.9069, 0.1963, 0.8861], ["Al", 0.0221, 0.8465, 0.948], ["Al", 0.5276, 0.2232, 0.7951], ["Al", 0.4456, 0.0431, 0.9343], ["Al", 0.9993, 0.2428, 0.8204], ["O", 0.5201, 0.8228, 0.7308], ["O", 0.1632, 0.1071, 0.9058], ["O", 0.4594, 0.9088, 0.8599], ["O", 0.728, 0.1165, 0.8737], ["Al", 0.6544, 0.5583, 0.7266], ["Al", 0.0716, 0.812, 0.6883], ["Al", 0.6302, 0.9276, 0.871], ["Al", 0.1442, 0.9411, 0.8334], ["O", 0.6326, 0.4802, 0.9143]]}, "structure_after_r2scan": {"lattice_angstrom": [[9.567, 5.524, 0.0], [-9.567, 5.524, 0.0], [0.0, 0.0, 45.703]], "sites_fractional": [["Ga", 0.9847, 0.4917, 0.6153], ["Ga", 0.1559, 0.8301, 0.6148], ["Ga", 0.9933, 0.0019, 0.6153], ["Ga", 0.1606, 0.3322, 0.612], ["Ga", 0.3274, 0.6645, 0.6118], ["Ga", 0.3265, 0.1666, 0.6136], ["Ga", 0.4905, 0.4952, 0.6138], ["Ga", 0.6636, 0.8287, 0.6152], ["Ga", 0.4911, 0.994, 0.6153], ["Ga", 0.6553, 0.3293, 0.6116], ["Ga", 0.8276, 0.6622, 0.6128], ["Ga", 0.8254, 0.1646, 0.6156], ["N", 0.1558, 0.6615, 0.601], ["N", 0.3242, 0.9974, 0.6007], ["N", 0.1613, 0.166, 0.599], ["N", 0.3279, 0.4993, 0.5989], ["N", 0.4978, 0.8294, 0.6001], ["N", 0.4904, 0.3316, 0.5985], ["N", 0.6591, 0.6616, 0.6005], ["N", 0.824, 0.9983, 0.6002], ["N", 0.6583, 0.1621, 0.6008], ["N", 0.825, 0.4959, 0.5986], ["N", 0.9929, 0.8328, 0.6005], ["N", 0.9918, 0.33, 0.6005], ["Ga", 0.1644, 0.6658, 0.5576], ["Ga", 0.3322, 0.9999, 0.5577], ["Ga", 0.1661, 0.1662, 0.557], ["Ga", 0.3331, 0.4999, 0.5566], ["Ga", 0.5009, 0.8334, 0.5574], ["Ga", 0.4984, 0.3332, 0.5565], ["Ga", 0.6655, 0.6663, 0.5574], ["Ga", 0.8322, 0.0, 0.5577], ["Ga", 0.6658, 0.1654, 0.5577], ["Ga", 0.8328, 0.4998, 0.5567], ["Ga", 0.9996, 0.8341, 0.5576], ["Ga", 0.9984, 0.3328, 0.5575], ["N", 0.0, 0.5, 0.5431], ["N", 0.1667, 0.8333, 0.5431], ["N", 0.0, 0.0, 0.5431], ["N", 0.1667, 0.3333, 0.5431], ["N", 0.3333, 0.6667, 0.5431], ["N", 0.3333, 0.1667, 0.5431], ["N", 0.5, 0.5, 0.5431], ["N", 0.6667, 0.8333, 0.5431], ["N", 0.5, 0.0, 0.5431], ["N", 0.6667, 0.3333, 0.5431], ["N", 0.8333, 0.6667, 0.5431], ["N", 0.8333, 0.1667, 0.5431], ["Ga", 0.0, 0.5, 0.5003], ["Ga", 0.1667, 0.8333, 0.5003], ["Ga", 0.0, 0.0, 0.5003], ["Ga", 0.1667, 0.3333, 0.5003], ["Ga", 0.3333, 0.6667, 0.5003], ["Ga", 0.3333, 0.1667, 0.5003], ["Ga", 0.5, 0.5, 0.5003], ["Ga", 0.6667, 0.8333, 0.5003], ["Ga", 0.5, 0.0, 0.5003], ["Ga", 0.6667, 0.3333, 0.5003], ["Ga", 0.8333, 0.6667, 0.5003], ["Ga", 0.8333, 0.1667, 0.5003], ["N", 0.1667, 0.6667, 0.4863], ["N", 0.3333, 1.0, 0.4863], ["N", 0.1667, 0.1667, 0.4863], ["N", 0.3333, 0.5, 0.4863], ["N", 0.5, 0.8333, 0.4863], ["N", 0.5, 0.3333, 0.4863], ["N", 0.6667, 0.6667, 0.4863], ["N", 0.8333, 1.0, 0.4863], ["N", 0.6667, 0.1667, 0.4863], ["N", 0.8333, 0.5, 0.4863], ["N", 0.0, 0.8333, 0.4863], ["N", 1.0, 0.3333, 0.4863], ["Ga", 0.1667, 0.6667, 0.4434], ["Ga", 0.3333, 1.0, 0.4434], ["Ga", 0.1667, 0.1667, 0.4434], ["Ga", 0.3333, 0.5, 0.4434], ["Ga", 0.5, 0.8333, 0.4434], ["Ga", 0.5, 0.3333, 0.4434], ["Ga", 0.6667, 0.6667, 0.4434], ["Ga", 0.8333, 1.0, 0.4434], ["Ga", 0.6667, 0.1667, 0.4434], ["Ga", 0.8333, 0.5, 0.4434], ["Ga", 0.0, 0.8333, 0.4434], ["Ga", 1.0, 0.3333, 0.4434], ["N", 0.0, 0.5, 0.4294], ["N", 0.1667, 0.8333, 0.4294], ["N", 0.0, 0.0, 0.4294], ["N", 0.1667, 0.3333, 0.4294], ["N", 0.3333, 0.6667, 0.4294], ["N", 0.3333, 0.1667, 0.4294], ["N", 0.5, 0.5, 0.4294], ["N", 0.6667, 0.8333, 0.4294], ["N", 0.5, 0.0, 0.4294], ["N", 0.6667, 0.3333, 0.4294], ["N", 0.8333, 0.6667, 0.4294], ["N", 0.8333, 0.1667, 0.4294], ["Ga", 0.0, 0.5, 0.3866], ["Ga", 0.1667, 0.8333, 0.3866], ["Ga", 0.0, 0.0, 0.3866], ["Ga", 0.1667, 0.3333, 0.3866], ["Ga", 0.3333, 0.6667, 0.3866], ["Ga", 0.3333, 0.1667, 0.3866], ["Ga", 0.5, 0.5, 0.3866], ["Ga", 0.6667, 0.8333, 0.3866], ["Ga", 0.5, 0.0, 0.3866], ["Ga", 0.6667, 0.3333, 0.3866], ["Ga", 0.8333, 0.6667, 0.3866], ["Ga", 0.8333, 0.1667, 0.3866], ["N", 0.1667, 0.6667, 0.3726], ["N", 0.3333, 1.0, 0.3726], ["N", 0.1667, 0.1667, 0.3726], ["N", 0.3333, 0.5, 0.3726], ["N", 0.5, 0.8333, 0.3726], ["N", 0.5, 0.3333, 0.3726], ["N", 0.6667, 0.6667, 0.3726], ["N", 0.8333, 1.0, 0.3726], ["N", 0.6667, 0.1667, 0.3726], ["N", 0.8333, 0.5, 0.3726], ["N", 0.0, 0.8333, 0.3726], ["N", 1.0, 0.3333, 0.3726], ["H", 0.3333, 1.0, 0.3503], ["H", 0.1667, 0.1667, 0.3503], ["H", 0.3333, 0.5, 0.3503], ["H", 0.5, 0.8333, 0.3503], ["H", 0.6667, 0.6667, 0.3503], ["H", 0.6667, 0.1667, 0.3503], ["H", 0.8333, 0.5, 0.3503], ["H", 0.0, 0.8333, 0.3503], ["H", 1.0, 0.3333, 0.3503], ["Ga", 0.0067, 0.5032, 0.0014], ["Ga", 0.1784, 0.8424, 0.998], ["Ga", 0.0105, 0.0039, 0.0002], ["Ga", 0.1693, 0.3317, 0.9971], ["Ga", 0.3438, 0.6669, 0.9972], ["Ga", 0.3487, 0.1672, 0.9981], ["Ga", 0.501, 0.4989, 0.002], ["Ga", 0.6798, 0.8416, 0.9995], ["Ga", 0.5047, 0.997, 0.0031], ["Ga", 0.6726, 0.3395, 0.0007], ["Ga", 0.8476, 0.6752, 0.001], ["Ga", 0.8363, 0.1688, 0.0021], ["N", 0.1767, 0.6721, 0.0115], ["N", 0.3407, 0.0021, 0.015], ["N", 0.1799, 0.1715, 0.0121], ["N", 0.3322, 0.4985, 0.0139], ["N", 0.5079, 0.829, 0.0145], ["N", 0.506, 0.3347, 0.0151], ["N", 0.6746, 0.6698, 0.0122], ["N", 0.8451, 0.0064, 0.0149], ["N", 0.6702, 0.1709, 0.0146], ["N", 0.8414, 0.5052, 0.0148], ["N", 0.0111, 0.8398, 0.0147], ["N", 0.0065, 0.3357, 0.014], ["Ga", 0.1691, 0.6686, 0.0557], ["Ga", 0.3334, 0.0005, 0.057], ["Ga", 0.1693, 0.1683, 0.0557], ["Ga", 0.3318, 0.4996, 0.0563], ["Ga", 0.5004, 0.8313, 0.0568], ["Ga", 0.5, 0.3325, 0.0571], ["Ga", 0.6678, 0.6675, 0.0563], ["Ga", 0.835, 0.0006, 0.0572], ["Ga", 0.6669, 0.1677, 0.0572], ["Ga", 0.834, 0.5005, 0.0572], ["Ga", 0.002, 0.8347, 0.0569], ["Ga", 0.0016, 0.3337, 0.0568], ["N", 0.0, 0.5, 0.0708], ["N", 0.1667, 0.8333, 0.0708], ["N", 0.0, 0.0, 0.0708], ["N", 0.1667, 0.3333, 0.0708], ["N", 0.3333, 0.6667, 0.0708], ["N", 0.3333, 0.1667, 0.0708], ["N", 0.5, 0.5, 0.0708], ["N", 0.6667, 0.8333, 0.0708], ["N", 0.5, 0.0, 0.0708], ["N", 0.6667, 0.3333, 0.0708], ["N", 0.8333, 0.6667, 0.0708], ["N", 0.8333, 0.1667, 0.0708], ["Ga", 0.0, 0.5, 0.1137], ["Ga", 0.1667, 0.8333, 0.1137], ["Ga", 0.0, 0.0, 0.1137], ["Ga", 0.1667, 0.3333, 0.1137], ["Ga", 0.3333, 0.6667, 0.1137], ["Ga", 0.3333, 0.1667, 0.1137], ["Ga", 0.5, 0.5, 0.1137], ["Ga", 0.6667, 0.8333, 0.1137], ["Ga", 0.5, 0.0, 0.1137], ["Ga", 0.6667, 0.3333, 0.1137], ["Ga", 0.8333, 0.6667, 0.1137], ["Ga", 0.8333, 0.1667, 0.1137], ["N", 0.1667, 0.6667, 0.1277], ["N", 0.3333, 1.0, 0.1277], ["N", 0.1667, 0.1667, 0.1277], ["N", 0.3333, 0.5, 0.1277], ["N", 0.5, 0.8333, 0.1277], ["N", 0.5, 0.3333, 0.1277], ["N", 0.6667, 0.6667, 0.1277], ["N", 0.8333, 1.0, 0.1277], ["N", 0.6667, 0.1667, 0.1277], ["N", 0.8333, 0.5, 0.1277], ["N", 0.0, 0.8333, 0.1277], ["N", 1.0, 0.3333, 0.1277], ["Ga", 0.1667, 0.6667, 0.1705], ["Ga", 0.3333, 1.0, 0.1705], ["Ga", 0.1667, 0.1667, 0.1705], ["Ga", 0.3333, 0.5, 0.1705], ["Ga", 0.5, 0.8333, 0.1705], ["Ga", 0.5, 0.3333, 0.1705], ["Ga", 0.6667, 0.6667, 0.1705], ["Ga", 0.8333, 1.0, 0.1705], ["Ga", 0.6667, 0.1667, 0.1705], ["Ga", 0.8333, 0.5, 0.1705], ["Ga", 0.0, 0.8333, 0.1705], ["Ga", 1.0, 0.3333, 0.1705], ["N", 0.0, 0.5, 0.1845], ["N", 0.1667, 0.8333, 0.1845], ["N", 0.0, 0.0, 0.1845], ["N", 0.1667, 0.3333, 0.1845], ["N", 0.3333, 0.6667, 0.1845], ["N", 0.3333, 0.1667, 0.1845], ["N", 0.5, 0.5, 0.1845], ["N", 0.6667, 0.8333, 0.1845], ["N", 0.5, 0.0, 0.1845], ["N", 0.6667, 0.3333, 0.1845], ["N", 0.8333, 0.6667, 0.1845], ["N", 0.8333, 0.1667, 0.1845], ["Ga", 0.0, 0.5, 0.2273], ["Ga", 0.1667, 0.8333, 0.2273], ["Ga", 0.0, 0.0, 0.2273], ["Ga", 0.1667, 0.3333, 0.2273], ["Ga", 0.3333, 0.6667, 0.2273], ["Ga", 0.3333, 0.1667, 0.2273], ["Ga", 0.5, 0.5, 0.2273], ["Ga", 0.6667, 0.8333, 0.2273], ["Ga", 0.5, 0.0, 0.2273], ["Ga", 0.6667, 0.3333, 0.2273], ["Ga", 0.8333, 0.6667, 0.2273], ["Ga", 0.8333, 0.1667, 0.2273], ["N", 0.1667, 0.6667, 0.2413], ["N", 0.3333, 1.0, 0.2413], ["N", 0.1667, 0.1667, 0.2413], ["N", 0.3333, 0.5, 0.2413], ["N", 0.5, 0.8333, 0.2413], ["N", 0.5, 0.3333, 0.2413], ["N", 0.6667, 0.6667, 0.2413], ["N", 0.8333, 1.0, 0.2413], ["N", 0.6667, 0.1667, 0.2413], ["N", 0.8333, 0.5, 0.2413], ["N", 0.0, 0.8333, 0.2413], ["N", 1.0, 0.3333, 0.2413], ["H", 0.3333, 1.0, 0.2636], ["H", 0.1667, 0.1667, 0.2636], ["H", 0.3333, 0.5, 0.2636], ["H", 0.5, 0.8333, 0.2636], ["H", 0.6667, 0.6667, 0.2636], ["H", 0.6667, 0.1667, 0.2636], ["H", 0.8333, 0.5, 0.2636], ["H", 0.0, 0.8333, 0.2636], ["H", 1.0, 0.3333, 0.2636], ["O", 0.1584, 0.9577, 0.7097], ["Al", 0.1842, 0.7747, 0.7394], ["Al", 0.0689, 0.1397, 0.9354], ["Al", 0.5383, 0.7169, 0.7919], ["N", 0.6652, 0.5726, 0.8611], ["O", 0.9427, 0.5081, 0.8538], ["O", 0.1456, 0.0326, 0.8033], ["O", 0.687, 0.8472, 0.849], ["Al", 0.2433, 0.9849, 0.7753], ["Al", 0.1596, 0.1866, 0.6666], ["O", 0.9116, 0.4436, 0.6533], ["O", 0.682, 0.3972, 0.9615], ["N", 0.6328, 0.2602, 0.7647], ["O", 0.3062, 0.5042, 0.7072], ["Al", 0.0003, 0.5096, 0.8898], ["Al", 0.4538, 0.9381, 0.7224], ["O", 0.1996, 0.0592, 0.8565], ["O", 0.825, 0.9898, 0.7083], ["N", 0.1369, 0.3192, 0.9533], ["Al", 0.7665, 0.6078, 0.7883], ["O", 0.9217, 0.0848, 0.7965], ["O", 0.4085, 0.5745, 0.9079], ["O", 0.187, 0.8027, 0.8338], ["O", 0.4604, 0.2289, 0.705], ["Al", 0.8017, 0.3508, 0.7822], ["O", 0.8911, 0.5558, 0.9098], ["Al", 0.8476, 0.5227, 0.9473], ["N", 0.6182, 0.8724, 0.9113], ["O", 0.0311, 0.9997, 0.9597], ["Al", 0.442, 0.7394, 0.9248], ["O", 0.4581, 0.802, 0.8071], ["N", 0.3863, 0.3384, 0.8596], ["Al", 0.5418, 0.4318, 0.8332], ["O", 0.7225, 0.8969, 0.9609], ["Al", 0.8629, 0.9202, 0.7824], ["O", 0.6906, 0.8367, 0.7685], ["Al", 0.7825, 0.378, 0.8368], ["N", 0.7834, 0.3796, 0.7043], ["O", 0.4856, 0.425, 0.7428], ["O", 0.4554, 0.4506, 0.9637], ["O", 0.8231, 0.1788, 0.9617], ["Al", 0.7682, 0.7495, 0.8435], ["O", 0.2148, 0.6321, 0.749], ["O", 0.9706, 0.4738, 0.9604], ["O", 0.1348, 0.8523, 0.9013], ["O", 0.6235, 0.3385, 0.6508], ["Al", 0.8313, 0.0085, 0.6695], ["Al", 0.1068, 0.1558, 0.7766], ["O", 0.6006, 0.3004, 0.8272], ["O", 0.6474, 0.5093, 0.6902], ["O", 0.3583, 0.6331, 0.9572], ["Al", 0.3091, 0.1923, 0.8879], ["O", 0.4509, 0.9469, 0.6528], ["O", 0.3596, 0.3282, 0.9176], ["O", 0.4035, 0.299, 0.8018], ["O", 0.6536, 0.7069, 0.7136], ["Al", 0.7724, 0.4704, 0.6702], ["Al", 0.2588, 0.2154, 0.83], ["Al", 0.5967, 0.1697, 0.8895], ["O", 0.1151, 0.8085, 0.7713], ["O", 0.8133, 0.1544, 0.6574], ["O", 0.3154, 0.6515, 0.6534], ["O", 0.4606, 0.4842, 0.6552], ["Al", 0.1192, 0.486, 0.7724], ["Al", 0.8948, 0.5184, 0.7309], ["O", 0.1714, 0.6345, 0.8771], ["Al", 0.6206, 0.2383, 0.7241], ["Al", 0.1104, 0.6132, 0.8372], ["Al", 0.4876, 0.3368, 0.6724], ["Al", 0.737, 0.5037, 0.8878], ["Al", 0.7405, 0.7099, 0.6787], ["O", 0.8194, 0.6388, 0.6529], ["O", 0.9846, 0.2062, 0.8581], ["O", 0.0317, 0.6704, 0.7147], ["Al", 0.309, 0.8027, 0.6667], ["O", 0.8975, 0.0855, 0.9173], ["O", 0.6105, 0.1307, 0.9257], ["O", 0.7842, 0.5828, 0.7494], ["O", 0.3453, 0.9558, 0.7473], ["O", 0.3882, 0.0321, 0.8039], ["O", 0.1342, 0.3345, 0.7584], ["Al", 0.785, 0.8932, 0.9245], ["O", 0.5026, 0.9636, 0.9642], ["O", 0.9093, 0.847, 0.914], ["O", 0.9066, 0.6921, 0.9611], ["N", 0.5876, 0.5718, 0.8021], ["O", 0.9536, 0.8427, 0.8548], ["O", 0.154, 0.2682, 0.8112], ["Al", 0.9713, 0.3254, 0.9455], ["Al", 0.8796, 0.3114, 0.6813], ["Al", 0.2676, 0.8195, 0.886], ["O", 0.1483, 0.7991, 0.656], ["O", 0.4155, 0.1167, 0.8984], ["O", 0.7132, 0.3392, 0.8761], ["Al", 0.3188, 0.5057, 0.6685], ["O", 0.3605, 0.8433, 0.9185], ["O", 0.8183, 0.4976, 0.8047], ["Al", 0.5079, 0.3463, 0.9428], ["O", 0.4125, 0.1697, 0.9589], ["Al", 0.3816, 0.887, 0.8228], ["O", 0.2998, 0.8076, 0.704], ["O", 0.2591, 0.1414, 0.7582], ["Al", 0.1469, 0.3353, 0.7195], ["O", 0.404, 0.583, 0.769], ["O", 0.3238, 0.2029, 0.6538], ["O", 0.9574, 0.3472, 0.9069], ["O", 0.9834, 0.9942, 0.7532], ["O", 0.848, 0.2837, 0.8143], ["O", 0.2012, 0.8865, 0.9586], ["O", 0.6066, 0.0809, 0.7135], ["N", 0.1588, 0.1863, 0.7064], ["Al", 0.3279, 0.4571, 0.9398], ["Al", 0.4432, 0.4464, 0.7773], ["Al", 0.0495, 0.9378, 0.8859], ["O", 0.1815, 0.3505, 0.6527], ["Al", 0.3646, 0.6355, 0.7352], ["O", 0.9103, 0.818, 0.6947], ["Al", 0.0014, 0.9916, 0.7143], ["O", 0.0177, 0.3417, 0.7015], ["O", 0.706, 0.8311, 0.6561], ["O", 0.1327, 0.5242, 0.8094], ["Al", 0.6806, 0.8629, 0.7296], ["Al", 0.4796, 0.4766, 0.8888], ["O", 0.8516, 0.7808, 0.8048], ["N", 0.9988, 0.041, 0.6546], ["Al", 0.6647, 0.0234, 0.9438], ["O", 0.9477, 0.4443, 0.7594], ["Al", 0.2865, 0.136, 0.7202], ["Al", 0.8797, 0.1798, 0.8867], ["Al", 0.0427, 0.8486, 0.94], ["Al", 0.5104, 0.2115, 0.7946], ["Al", 0.4106, 0.0182, 0.9376], ["Al", 0.9746, 0.2233, 0.8212], ["O", 0.5014, 0.81, 0.7303], ["O", 0.1398, 0.1002, 0.9056], ["O", 0.4288, 0.8936, 0.8615], ["O", 0.701, 0.0994, 0.874], ["Al", 0.6354, 0.5482, 0.7272], ["Al", 0.0601, 0.804, 0.689], ["Al", 0.6039, 0.9104, 0.8712], ["Al", 0.1011, 0.9088, 0.8307], ["O", 0.6093, 0.465, 0.914]]}, "definitions": "The barrier for holes is the channel's valence edge less the insulator's, and that for electrons is the insulator's conduction edge less the channel's. By our own rule, the glass's valence edge passes over one filled level for every 20 anions, which in oxides usually puts it 0.2 to 0.7 eV under the highest, and with nitrogen can put it further. Its conduction edge passes over up to as many empty levels that are spread over fewer than ten atoms.", "run_times": ["r²SCAN and HSE06 on the channel's crystal (4 atoms): 11 s on 16 vCPUs (Intel Xeon).", "melt, quench and vibrations of the glass with PET-MAD, 6 runs (124 atoms): 1,336 to 3,092 s each on 4 vCPUs (AMD EPYC, Intel Xeon).", "r²SCAN relaxation of the glass in the DFT code, 6 runs (124 atoms): 96 to 401 s each on 16 vCPUs (AMD EPYC, Intel Xeon).", "levels of the glass in the DFT code, once with HSE06 and twice with dielectric-dependent PBE0, 6 runs (124 atoms): 102 to 258 s each on 16 vCPUs (AMD EPYC, Intel Xeon).", "melt and quench of the insulator on the channel with PET-MAD, 10 runs (310 atoms): 730 to 1,900 s each on 16 vCPUs (AMD EPYC, Intel Xeon).", "r²SCAN relaxation of the stack in the DFT code, 10 runs (400 atoms): 279 to 540 s each on 16 vCPUs (AMD EPYC, Intel Xeon)."]}